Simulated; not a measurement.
{"formula": "BaLaZnNbO6", "space_group": "P1", "property": "piezoelectric response", "method": {"name": "r²SCAN, from the Berry phases and stresses of strained cells, the Born charges and the vibrations at Γ, at 0 K", "program": "dft", "known_error": "In our tests of r²SCAN on three crystals like wurtzite, d₃₃ was 2 to 20% from the measured one, and a soft crystal's coefficients, or those whose electrons' and atoms' parts largely cancel, can be much further off."}, "notes": ["The coefficients are the independent ones of one domain, in Voigt's notation, with x along a and y in the plane of a and b. e is for a held strain, and d for a free crystal. Both change sign in the inverted crystal.", "The remaining notes are on the crystal's structure and ground state.", "In a wide-gap oxide of Ti, V, Nb, Ta, Mo or W, the gap in r²SCAN is typically 0 to 15% below the measured edge of absorption, by our tests."], "structure": {"cell": {"a": 5.718, "b": 5.698, "c": 5.699, "alpha": 90.37, "beta": 119.58, "gamma": 119.59}, "sites": [["Ba", "1a", 0, 0, 0], ["La", "1a", 0.0017, 0.5115, 0.4882], ["Zn", "1a", 0.501, 0.252, 0.7488], ["Nb", "1a", 0.5011, 0.7489, 0.2511], ["O", "1a", 0.0156, 0.5226, 0.0445], ["O", "1a", 0.464, 0.537, 0.5268], ["O", "1a", 0.4663, 0.9262, 0.951], ["O", "1a", 0.5001, 0.4632, 0.0548], ["O", "1a", 0.5777, 0.079, 0.4828], ["O", "1a", 0.9879, 0.955, 0.4862]], "relaxed_in": "r²SCAN", "starting_structure": "a calculated one from the Alexandria database"}, "values": {"largest_longitudinal_e_C_per_m2": 1.96, "largest_longitudinal_d_pC_per_N": 15.7, "largest_shear_d_pC_per_N": 17.2, "size_of_hydrostatic_d_pC_per_N": 8.3, "largest_longitudinal_g_mV_m_per_N": 41.0, "largest_thickness_coupling_k2_percent": 5.3, "largest_shear_thickness_coupling_k2_percent": 4.5, "largest_clamped_film_e31f_C_per_m2": 1.17, "largest_harvesting_figure_GPa": 3.5, "e_C_per_m2": {"e11": 0.05, "e12": -0.35, "e13": 0.43, "e14": -0.11, "e15": -0.26, "e16": 0.03, "e21": 0.09, "e22": 1.44, "e23": 0.45, "e24": -0.18, "e25": 0.01, "e26": -0.07, "e31": -0.13, "e32": -0.61, "e33": -1.45, "e34": 0.59, "e35": 0.01, "e36": 0.08}, "d_pC_per_N": {"d11": 0.4, "d12": -2.6, "d13": 2.9, "d14": -1.4, "d15": -5.2, "d16": -0.6, "d21": -4.2, "d22": 9.4, "d23": 0.1, "d24": -9.2, "d25": -1.3, "d26": -2.5, "d31": 4.2, "d32": -3.8, "d33": -6.7, "d34": 15.0, "d35": 2.5, "d36": 2.4}}, "ground_state": {"method": "r²SCAN", "program": "dft", "energy_above_hull_meV_per_atom": 42, "magnetic_order": "none"}, "notes_on_the_results": {"notes": ["Elastic constants, with the atoms free and no field: C₁₁ = 260, C₁₂ = 114, C₁₃ = 95.5, C₂₂ = 230, C₂₃ = 93.8, C₃₃ = 238, C₄₄ = 52.3, C₅₅ = 54.5 and C₆₆ = 68.7 GPa, among others.", "The longitudinal e is largest in size along (x, y, z) = (0.00, −0.60, 0.80), at −1.96 C/m². Of that, +0.12 comes from the electrons with the atoms held, and −2.08 from the atoms' shifts.", "A plate's most nearly longitudinal thickness vibration has a coupling k² of up to 5.3%, with the plate's normal along (x, y, z) = (0.00, −0.76, 0.65). Along it, the static permittivity with the cell held is 40.6, and the stiffness against stretching is 183 GPa. A shear thickness vibration's k² is up to 4.5%, with the normal along (x, y, z) = (−0.52, −0.75, 0.40). Its motion is along (x, y, z) = (0.69, −0.36, 0.63), with an e of 0.84 C/m² in size and a stiffness at zero field of 49.3 GPa. The static permittivity along that normal is 34.5.", "In a film that its substrate holds in the plane, the transverse coefficient e₃₁,f, which is the charge on its faces for a stretch in the plane, is up to 1.17 C/m² in size, with the film's normal along (x, y, z) = (0.00, −0.63, 0.77). With that normal, e₃₁,f is +1.16 C/m² for a stretch along (x, y, z) = (0.97, 0.18, 0.15), against +0.28 for one across that. Of the +1.16, −0.05 comes from the electrons with the atoms held, and +1.21 from the atoms' shifts. The harvesting figure e₃₁,f²/ε is up to 3.5 GPa, with the normal along (x, y, z) = (0.00, −0.65, 0.76), where the film's relative permittivity is 43.5.", "In size, the largest longitudinal d is 15.7 pC/N, along (x, y, z) = (0.00, −0.75, 0.66). The largest voltage coefficient g of a plate with electrodes on its faces, which is d over the free crystal's permittivity, both along its normal, is 41.0 mV m/N, along (x, y, z) = (−0.07, −0.79, 0.61). The largest shear coefficient of any cut is 17.2 pC/N in size, with the field along (x, y, z) = (0.50, −0.42, 0.76), and the shear in a plane that contains the field. The hydrostatic coefficient, which is the polarisation that an equal pressure on all sides gives, is 8.3 pC/N in size."]}, "run_times": {"this_property": ["r²SCAN DFPT Γ-point phonons, permittivity and Born charges with their ground state (10 atoms, 4×4×4 k-mesh, further k-points of its own for the field's response): 39 s on 16 vCPUs (Intel Xeon).", "r²SCAN single point with Berry-phase polarisation, 13 runs (10 atoms, 5×5×5 k-mesh): 30 to 40 s each on 4 vCPUs (Intel Xeon), summing to 7.2 min.", "Together these used 39 vCPU-minutes."]}}